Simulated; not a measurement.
{"material": "amorphous Y₀.₉Ga₀.₁O₁.₅ on 4H-SiC", "family": "amorphous insulators on GaN and silicon carbide", "design": {"channel": "4H-SiC", "host": "Y", "guest": "Ga", "share": 0.1, "nitrogen": 0}, "what": "one cell of amorphous Y₀.₉Ga₀.₁O₁.₅", "formula": "Ga4Y36O60", "method": "Quenched from the melt with the learned potential PET-MAD, which also gave the vibrations, and relaxed with its cell in r²SCAN (our DFT code). The gap with vibrations is from one snapshot, so its difference from the gap at rest is noisy. A gap is at Γ. It passes over one filled level for every 20 anions, and up to as many empty ones that are spread over fewer than ten atoms. The optical permittivity is from r²SCAN in VASP.", "check_against_measurements": {"summary": "Barriers for holes were compared with 18 photoemission values from three groups, mostly of simple oxides on GaN. A change of insulator within one group's values was 0.63 eV off, against 1.03 eV for predicting no change, but among the metal oxides alone it was hardly better than predicting no change. Barriers for electrons failed the same check (1.6 eV off, no better than no change), and oxynitrides, the interface's own dipole and the other properties are unchecked.", "properties": {"barrier for holes": {"bar": "missed, with an error in a change of 0.63 eV, where 0.5 was allowed and predicting no change gives 1.03", "least_change_taken_as_resolved": "0.65 eV"}}, "failed": {"barrier for electrons": "an error in a change of 1.63 eV, against a bar of 0.50 and 1.60 for predicting no change"}}, "known_limit": "Against 12 measured cases on GaN and SiC, ten of this method's conduction edges were within about 0.8 eV, as often high as low. MgO's was about 3 eV too low, and that of an oxide of Al and Ti 1.5 eV too high. So a change in the barrier for electrons between insulators was no better than predicting none.", "caveats": ["By our own rule, a cell is partly crystallised if its cations' strongest Bragg peak is over half a perfect crystal's. Glassy ones have 0.15 to 0.4 of it, and some lie between.", "The hybrid's gaps of these glasses can miss those of real films by about 2 eV either way. Silica's is 9.9 eV against a measured 8.9 (Afanas'ev and Stesmans, 2000), and MgO's barriers on GaN are 2.3 eV for holes and 0.1 for electrons, against a measured 1.2 and 2.8 (Supardan and colleagues, 2019)."], "quench_ps": 13.8, "partly_crystallised": false, "density_g_cm3": 5.025, "optical_permittivity_zz": 3.817, "gap_ev": {"r2scan": 4.14, "hse06": 5.122, "dielectric_dependent_pbe0": 5.962, "dielectric_dependent_pbe0_with_vibrations": 5.619}, "cations": {"Ga": {"anions_around": 4.75, "median_bond_angstrom": 1.9}, "Y": {"anions_around": 6.25, "median_bond_angstrom": 2.289}}, "largest_force_left_ev_angstrom": 0.016, "structure_from_learned_potential": {"lattice_angstrom": [[11.392, 0.0, 0.0], [0.0, 11.392, 0.0], [0.0, 0.0, 11.392]], "sites_fractional": [["Ga", 0.8668, 0.9699, 0.2681], ["O", 0.2695, 0.4078, 0.1977], ["O", 0.7869, 0.3164, 0.0928], ["Y", 0.7979, 0.728, 0.0141], ["Y", 0.1274, 0.2732, 0.9018], ["Y", 0.7166, 0.56, 0.5579], ["Y", 0.4266, 0.2953, 0.2527], ["Y", 0.2884, 0.9981, 0.2643], ["O", 0.288, 0.1966, 0.365], ["O", 0.6272, 0.0875, 0.0517], ["O", 0.0451, 0.2717, 0.5167], ["Y", 0.7846, 0.1472, 0.9832], ["O", 0.1988, 0.9029, 0.1123], ["Y", 0.22, 0.5791, 0.2941], ["O", 0.3052, 0.1982, 0.851], ["Y", 0.6199, 0.3912, 0.0211], ["Y", 0.9344, 0.7215, 0.3117], ["O", 0.1718, 0.4354, 0.4118], ["Y", 0.5082, 0.7828, 0.3405], ["Y", 0.0576, 0.0377, 0.0886], ["O", 0.8606, 0.1096, 0.3713], ["O", 0.9492, 0.3176, 0.8313], ["Y", 0.6913, 0.8559, 0.7649], ["O", 0.2776, 0.6501, 0.1121], ["Y", 0.9042, 0.251, 0.6519], ["Y", 0.1319, 0.2816, 0.2637], ["O", 0.9494, 0.8985, 0.3961], ["O", 0.9554, 0.3741, 0.2846], ["Y", 0.9496, 0.7264, 0.6044], ["Y", 0.5931, 0.6037, 0.8236], ["Ga", 0.6476, 0.1312, 0.7266], ["O", 0.0869, 0.236, 0.0783], ["Y", 0.7718, 0.0049, 0.5104], ["O", 0.0468, 0.6021, 0.2069], ["Y", 0.794, 0.2597, 0.2828], ["Y", 0.2418, 0.0148, 0.7865], ["O", 0.429, 0.395, 0.4265], ["Y", 0.3983, 0.0411, 0.5442], ["O", 0.7154, 0.9136, 0.3147], ["O", 0.5966, 0.6223, 0.4075], ["Y", 0.9538, 0.9611, 0.7651], ["O", 0.407, 0.6849, 0.8612], ["O", 0.4891, 0.4648, 0.8963], ["O", 0.074, 0.0645, 0.8849], ["O", 0.3063, 0.4345, 0.6595], ["Y", 0.2098, 0.5992, 0.7887], ["Y", 0.5863, 0.3047, 0.4985], ["O", 0.5896, 0.2251, 0.847], ["O", 0.9583, 0.6051, 0.9781], ["O", 0.7887, 0.6028, 0.2016], ["O", 0.1863, 0.7622, 0.8955], ["O", 0.3096, 0.6708, 0.6409], ["Y", 0.2156, 0.7903, 0.5245], ["O", 0.3832, 0.9661, 0.9063], ["O", 0.235, 0.9528, 0.4392], ["Y", 0.991, 0.4623, 0.4633], ["Y", 0.4503, 0.1308, 0.9807], ["O", 0.5572, 0.4728, 0.1841], ["O", 0.4718, 0.9646, 0.3869], ["O", 0.7221, 0.4138, 0.3923], ["O", 0.7808, 0.0669, 0.8065], ["O", 0.8204, 0.8655, 0.6288], ["O", 0.0393, 0.5889, 0.7047], ["O", 0.934, 0.8345, 0.1449], ["O", 0.2208, 0.1161, 0.6157], ["O", 0.7369, 0.5255, 0.9406], ["Y", 0.2542, 0.2986, 0.529], ["O", 0.7218, 0.1972, 0.5944], ["Y", 0.4289, 0.3336, 0.7659], ["Ga", 0.665, 0.5308, 0.2886], ["O", 0.346, 0.9015, 0.6625], ["Y", 0.8947, 0.5117, 0.8067], ["O", 0.8597, 0.4324, 0.6147], ["Y", 0.071, 0.0596, 0.472], ["O", 0.1048, 0.0839, 0.269], ["O", 0.6344, 0.7615, 0.9254], ["O", 0.5662, 0.4585, 0.6381], ["Y", 0.5784, 0.0282, 0.2268], ["O", 0.5577, 0.7263, 0.6655], ["O", 0.7777, 0.6421, 0.7204], ["Y", 0.3631, 0.809, 0.012], ["O", 0.602, 0.2044, 0.3223], ["O", 0.4661, 0.8578, 0.1743], ["O", 0.4087, 0.1093, 0.1697], ["O", 0.9338, 0.069, 0.6061], ["Y", 0.915, 0.4784, 0.1195], ["O", 0.3491, 0.6902, 0.398], ["O", 0.597, 0.9976, 0.6491], ["Ga", 0.4127, 0.7704, 0.7231], ["O", 0.8634, 0.6257, 0.4605], ["O", 0.0809, 0.8659, 0.6486], ["Y", 0.0964, 0.7308, 0.0561], ["O", 0.2106, 0.4479, 0.9121], ["O", 0.0862, 0.6733, 0.4412], ["O", 0.8694, 0.0693, 0.1346], ["Y", 0.346, 0.4821, 0.0375], ["O", 0.4472, 0.3097, 0.0572], ["O", 0.8613, 0.8422, 0.8786], ["Y", 0.421, 0.5507, 0.5354], ["O", 0.4528, 0.217, 0.6074]]}, "structure_after_r2scan": {"lattice_angstrom": [[11.511, 0.136, -0.265], [0.136, 11.272, -0.699], [-0.265, -0.699, 11.357]], "sites_fractional": [["Ga", 0.8766, 0.9818, 0.2774], ["O", 0.274, 0.3967, 0.1972], ["O", 0.7742, 0.3019, 0.0915], ["Y", 0.8082, 0.7568, 0.0236], ["Y", 0.1234, 0.2803, 0.9114], ["Y", 0.7151, 0.581, 0.5451], ["Y", 0.4242, 0.2761, 0.2575], ["Y", 0.2726, 0.0045, 0.2624], ["O", 0.2849, 0.192, 0.3536], ["O", 0.6159, 0.0396, 0.0494], ["O", 0.0554, 0.2787, 0.5201], ["Y", 0.7623, 0.1067, 0.9909], ["O", 0.1896, 0.8945, 0.1049], ["Y", 0.2108, 0.5657, 0.3057], ["O", 0.3036, 0.1841, 0.8688], ["Y", 0.6239, 0.3882, 0.0069], ["Y", 0.9297, 0.7198, 0.3205], ["O", 0.1681, 0.4289, 0.4116], ["Y", 0.4623, 0.7303, 0.2872], ["Y", 0.0305, 0.002, 0.0716], ["O", 0.8699, 0.1294, 0.3969], ["O", 0.9702, 0.3404, 0.8128], ["Y", 0.6873, 0.8529, 0.744], ["O", 0.2962, 0.6542, 0.1541], ["Y", 0.9068, 0.2639, 0.6373], ["Y", 0.1184, 0.2872, 0.2556], ["O", 0.9529, 0.9098, 0.4063], ["O", 0.9425, 0.3775, 0.2932], ["Y", 0.9664, 0.7297, 0.6173], ["Y", 0.5895, 0.5986, 0.8222], ["Ga", 0.6324, 0.1365, 0.7144], ["O", 0.0508, 0.3169, 0.0783], ["Y", 0.7823, 0.0044, 0.511], ["O", 0.0452, 0.5933, 0.2069], ["Y", 0.7897, 0.2552, 0.2809], ["Y", 0.233, 0.0217, 0.764], ["O", 0.4293, 0.3869, 0.4375], ["Y", 0.4149, 0.031, 0.5349], ["O", 0.732, 0.9263, 0.3133], ["O", 0.5993, 0.6499, 0.3977], ["Y", 0.9462, 0.986, 0.7728], ["O", 0.4139, 0.682, 0.859], ["O", 0.4873, 0.4613, 0.8989], ["O", 0.0804, 0.0778, 0.8977], ["O", 0.3256, 0.4382, 0.6626], ["Y", 0.2207, 0.5767, 0.7798], ["Y", 0.596, 0.3111, 0.5076], ["O", 0.5774, 0.2118, 0.8604], ["O", 0.945, 0.62, 0.9812], ["O", 0.7914, 0.605, 0.2012], ["O", 0.1875, 0.7114, 0.9218], ["O", 0.2973, 0.6841, 0.654], ["Y", 0.2188, 0.799, 0.5259], ["O", 0.3757, 0.9329, 0.8751], ["O", 0.2208, 0.9522, 0.43], ["Y", 0.9935, 0.4679, 0.4783], ["Y", 0.4512, 0.1123, 0.98], ["O", 0.5458, 0.5264, 0.1621], ["O", 0.4477, 0.9346, 0.3585], ["O", 0.6984, 0.4233, 0.3737], ["O", 0.7606, 0.0591, 0.7981], ["O", 0.8344, 0.8727, 0.6335], ["O", 0.0433, 0.5712, 0.6877], ["O", 0.9466, 0.8408, 0.1631], ["O", 0.2442, 0.1351, 0.6151], ["O", 0.7368, 0.5033, 0.9151], ["Y", 0.2596, 0.3032, 0.5223], ["O", 0.7248, 0.1956, 0.6031], ["Y", 0.4037, 0.3171, 0.7859], ["Ga", 0.6663, 0.5459, 0.2773], ["O", 0.3536, 0.9082, 0.6447], ["Y", 0.8923, 0.5237, 0.8005], ["O", 0.8432, 0.4361, 0.5968], ["Y", 0.0679, 0.0745, 0.4669], ["O", 0.0903, 0.0913, 0.2507], ["O", 0.6641, 0.7709, 0.9059], ["O", 0.5842, 0.4825, 0.6331], ["Y", 0.5702, 0.9945, 0.2263], ["O", 0.5445, 0.7273, 0.673], ["O", 0.7957, 0.6681, 0.7159], ["Y", 0.3495, 0.804, 0.0059], ["O", 0.5983, 0.1908, 0.3276], ["O", 0.4907, 0.8252, 0.1391], ["O", 0.3999, 0.0873, 0.1574], ["O", 0.9541, 0.0786, 0.6193], ["Y", 0.9142, 0.4591, 0.1117], ["O", 0.3401, 0.6733, 0.4143], ["O", 0.5997, 0.9892, 0.6206], ["Ga", 0.4057, 0.7924, 0.7441], ["O", 0.869, 0.6314, 0.4647], ["O", 0.0953, 0.877, 0.6786], ["Y", 0.1016, 0.7121, 0.0778], ["O", 0.2437, 0.4291, 0.9011], ["O", 0.0835, 0.6757, 0.4482], ["O", 0.8614, 0.0809, 0.1562], ["Y", 0.3647, 0.4779, 0.0584], ["O", 0.4671, 0.3005, 0.0706], ["O", 0.8855, 0.918, 0.9417], ["Y", 0.423, 0.5619, 0.5523], ["O", 0.4839, 0.2118, 0.6216]]}, "run_times": ["r²SCAN and HSE06 on the channel's crystal in our DFT code (8 atoms): 8 s on 16 vCPUs (Intel Xeon).", "melt, quench and vibrations of the glass with PET-MAD, 6 runs (100 atoms): 735 to 2,559 s each on 4 vCPUs (AMD EPYC, Intel Xeon).", "r²SCAN relaxation of the glass in our DFT code, 6 runs (100 atoms): 115 to 402 s each on 16 vCPUs (AMD EPYC, Intel Xeon).", "levels of the glass in our DFT code, once with HSE06 and twice with dielectric-dependent PBE0, 6 runs (100 atoms): 218 to 368 s each on 16 vCPUs (AMD EPYC).", "melt and quench of the insulator on the channel with PET-MAD, 10 runs (275 atoms): 762 to 2,189 s each on 16 vCPUs (AMD EPYC, Intel Xeon).", "r²SCAN relaxation of the stack in our DFT code, 10 runs (371 atoms): 197 to 675 s each on 16 vCPUs (AMD EPYC, Intel Xeon)."]}